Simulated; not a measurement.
{"formula": "W2FeB2", "space_group": "P4/mbm", "property": "electric field gradients and quadrupole couplings", "method": {"name": "r²SCAN", "program": "dft", "known_error": "In our tests on 74 crystals, none a known magnet or with a U, 83 quadrupole couplings lay typically 10% from the measured ones, but small ones can be far off, and in four salts with nearly degenerate d orbitals Fe's Mössbauer splittings were mostly 1.6 to 3 times too large."}, "notes": ["The gradients are for atoms at rest. Vzz is the tensor's principal value of largest size. A coupling is the size of eQVzz/h, for the isotope's tabulated quadrupole moment Q (Stone, IAEA, INDC(NDS)-0833, 2021).", "Spin–orbit coupling is left out, which can move the gradients at and beside W. In our tests it moved some heavy elements' by next to nothing, and Bi's in Bi₂Se₃ by over half.", "We haven't compared a gradient at W with measurement, so the known error doesn't cover it.", "The gradients are those of the magnetic state, whose order, uneven filling of the orbitals or slight distortion can give a site a gradient or an asymmetry that the structure's symmetry forbids. Where it makes a site's atoms differ, the largest is given. An NQR line leaves out the hyperfine field of that order, which would split it.", "The remaining notes are on the crystal's structure and ground state.", "r²SCAN can give a metal moments that are too large, or that the real one lacks, and can choose the wrong order."], "caution": "Some of these results are doubtful; see the notes after them.", "values": {"sites": {"W": {"Vzz_1e21_V_per_m2": -2.04, "asymmetry": 0.36}, "Fe": {"Vzz_1e21_V_per_m2": -1.1, "asymmetry": 0.0}, "B": {"Vzz_1e21_V_per_m2": -0.36, "asymmetry": 0.0, "Vzz_axis": "along c", "isotope": "11B", "quadrupole_coupling_size_MHz": 0.349, "highest_NQR_line_MHz": 0.175}}}, "structure": {"cell": {"a": 5.787, "c": 3.141}, "sites": [["W", "4g", 0.178, 0.678, 0], ["Fe", "2b", 0, 0, 0.5], ["B", "4h", 0.3883, 0.8883, 0.5]], "relaxed_in": "r²SCAN", "starting_structure": "a calculated one from the Materials Project"}, "ground_state": {"method": "r²SCAN", "program": "dft", "energy_above_hull_meV_per_atom": 0, "magnetic_order": "antiferromagnetic"}, "notes_on_the_results": {"notes": ["By Löwdin's projections, B's p orbital along the axis of Vzz holds 0.96 electrons, and the two across it 0.91 each on average. These counts move charge from anions to cations, so they compare only between sites with like neighbours, and to about 0.03 electron. So small an imbalance says little about the gradient.", "At W and Fe, a coarser mesh of k-points may change the gradient by up to a quarter, or by 0.04 × 10²¹ V/m² where it is small."]}, "run_times": {"this_property": ["r²SCAN single point with electric field gradients, 2 runs (20 atoms, spin-polarised): 20 s (400 k-points) and 29 s (896 k-points) on 16 vCPUs.", "r²SCAN single point (20 atoms, 400 k-points, spin-polarised): 17 s on 16 vCPUs (AMD EPYC).", "Together these used 18 vCPU-minutes."]}}